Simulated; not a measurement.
{"formula": "C6H18B3Cl6N3Si3", "space_group": "R3c", "property": "Bader charges", "method": {"name": "r²SCAN+rVV10, with Bader's analysis of the density", "program": "our DFT code", "known_error": "In our tests on over 100 crystals, our DFT code's and VASP's mean charges of an element differed by 0.01 e in the median, and by about 0.3 e at most, in perchlorates, where our DFT code's match a calculation with all the electrons."}, "notes": ["Sites are numbered by element in the order of the structure's list, and are given only where an element's atoms differ by 0.05 e or more.", "A Bader charge is not an oxidation state: in a salt it's usually smaller, and in an alloy it also counts how the atoms share the space.", "Our own script averages the atoms' charges, and gives any maximum of the density on a bond between two like atoms of a non-metal or metalloid to those atoms.", "The remaining notes are on the crystal's structure and ground state.", "In a crystal of molecules, the gap in r²SCAN+rVV10 was typically 35 to 45% narrower than by G₀W₀ in our tests."], "structure": {"cell": {"a": 16.765, "c": 12.107}, "sites": [["N", "18b", 0.005, 0.0862, 0], ["H", "18b", 0.0085, 0.1481, -0.0023], ["H", "18b", 0.0494, 0.234, 0.5294], ["H", "18b", 0.0604, 0.5415, 0.9653], ["H", "18b", 0.0782, 0.2511, 0.179], ["H", "18b", 0.0792, 0.1591, 0.7488], ["H", "18b", 0.1659, 0.4272, 0.2011], ["Si", "18b", 0.1263, 0.4442, 0.0142], ["B", "18b", 0.0893, 0.0052, 0.4993], ["C", "18b", 0.0821, 0.2249, 0.2601], ["C", "18b", 0.1582, 0.4807, 0.1588], ["Cl", "18b", 0.0201, 0.3636, 0.6741], ["Cl", "18b", 0.1981, 0.4281, 0.4436]], "relaxed_in": "r²SCAN+rVV10", "starting_structure": "a measured one from the Crystallography Open Database"}, "values": {"mean_charges_e": {"N": -1.91, "H": 0.11, "Si": 2.93, "B": 2.21, "C": -1.16, "Cl": -0.79}, "charges_of_unlike_sites_e": {"H1": 0.4, "H2": 0.05, "H3": 0.06, "H4": 0.05, "H5": 0.06, "H6": 0.05, "C1": -0.85, "C2": -1.47}, "mean_basin_volumes_Å3": {"N": 18.7, "H": 6.4, "Si": 4.6, "B": 2.4, "C": 14.7, "Cl": 33.4}}, "ground_state": {"method": "r²SCAN+rVV10", "program": "our DFT code", "energy_above_hull_meV_per_atom": 49, "magnetic_order": "none"}, "notes_on_the_results": {"notes": ["The remaining notes are on the crystal's structure and ground state.", "Its volume ends 8% smaller than in the measured structure from which it began. The calculation leaves out thermal and zero-point expansion."]}, "run_times": {"this_property": ["Our DFT code, r²SCAN+rVV10 single point with Bader charges (78 atoms, 54 k-points): 49 s on 16 vCPUs (AMD EPYC)."]}}